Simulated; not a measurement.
{"formula": "LaMgFe2Al7", "space_group": "Pbam", "property": "magnetic ground state among collinear orders", "method": {"name": "r²SCAN", "program": "dft", "known_error": "On metals of V to Ni other than oxides and halides in our tests, it told rightly whether a magnet has a net moment or is an antiferromagnet in 82 of 96, made strong magnets' net moments 14% too large on average, and gave moments to 13 of 22 that have no magnetic order. Its competing phases and elements may have used one too. Put on one zero, their energies agreed within 0.13 meV per atom in nine of ten, but about one magnetic run in fifty ended in another state."}, "notes": ["The moments are spins alone, and a site's is that within a sphere whose radius is about 0.4 of its atom's shortest bond.", "A label such as Fe1 counts that element's sites, in the structure's order.", "r²SCAN puts the magnetic metals Cr, Fe and Co too low in energy beside many of their compounds, so one that has been made can seem unstable, most of all where that element is among its competing phases.", "r²SCAN can give a metal moments that are too large, or that the real one lacks, and can choose the wrong order."], "caution": "Some of these results are doubtful; see the notes after them.", "structure": {"cell": {"a": 12.929, "b": 14.544, "c": 4.029}, "sites": [["La", "4g", 0.163, 0.1812, 0], ["Mg", "4g", 0.171, 0.4512, 0], ["Fe", "4g", 0.0319, 0.5886, 0], ["Fe", "4g", 0.1366, 0.8971, 0], ["Al", "2a", 0, 0, 0], ["Al", "2d", 0, 0.5, 0.5], ["Al", "4g", 0.0889, 0.7429, 0], ["Al", "4h", 0.0215, 0.866, 0.5], ["Al", "4h", 0.0496, 0.3229, 0.5], ["Al", "4h", 0.1549, 0.619, 0.5], ["Al", "4h", 0.1621, 0.0038, 0.5], ["Al", "4h", 0.2242, 0.8245, 0.5]], "relaxed_in": "r²SCAN", "starting_structure": "a calculated one from the Materials Project"}, "values": {"magnetic_order": "antiferromagnetic", "kind_of_order_is_decided_in_this_method": true, "net_moment_μB_per_formula_unit": 0.0, "site_moments_μB": {"La": [0.04, -0.04], "Mg": [0.03, -0.03], "Fe1": [1.88, -1.88], "Fe2": [1.34, -1.34]}, "list_of_orders": [{"order": "the ground state's order (spins opposed in none of the Fe1–Fe1 pairs at 2.69 Å, all at 4.05 Å, none of the Fe1–Fe2 pairs at 4.67 Å and none at 5.09 Å)", "energy_meV_per_magnetic_atom": -34}, {"order": "spins opposed in none of the Fe1–Fe1 pairs at 2.69 Å, all at 4.05 Å, none of the Fe1–Fe2 pairs at 4.67 Å and all at 5.09 Å", "energy_meV_per_magnetic_atom": -14.0}, {"order": "parallel spins (0.8 to 1.7 μB on Fe)", "energy_meV_per_magnetic_atom": 0}, {"order": "spins opposed in all of the Fe1–Fe1 pairs at 2.69 Å, all at 4.05 Å, none of the Fe1–Fe2 pairs at 4.67 Å and half at 5.09 Å (0.6 to 1.8 μB on Fe)", "energy_meV_per_magnetic_atom": 30}]}, "ground_state": {"method": "r²SCAN", "program": "dft", "energy_above_hull_meV_per_atom": 10}, "notes_on_the_results": {"notes": ["By their coarse meshes of k-points, the list's energies can be several meV off.", "Spins are parallel out to 2.71 Å, and opposed in all of the Fe1–Fe1 pairs at 4.03 Å and in all of the Fe2–Fe2 pairs at 4.03 Å. The spins form alternating (001) layers, 4.0 Å apart.", "This is the lowest state found from 51 collinear starts. The list's distances and energies, per Fe, are from rougher runs with fewer k-points, on the structure relaxed from parallel spins. With the two compared states relaxed and with the full k-points, this state lies 40 meV per Fe below parallel spins. The list leaves out further states, from +3.2 up."]}}